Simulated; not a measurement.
{"formula": "Cu2Al2TeSe3", "space_group": "C2", "property": "Seebeck coefficient against doping and temperature", "of": {"carriers": "electrons"}, "method": {"name": "Boltzmann equation at a constant relaxation time, on HSE06's bands with spin–orbit coupling, as our own script fitted them to its levels and r²SCAN's", "program": "The DFT code and BoltzTraP2 26.3.1"}, "notes": ["BoltzTraP2 interpolated the bands from 294 k-points that symmetry leaves distinct, and misses further points near the edges by about 1 meV.", "Each mass is that of one parabolic band with as many electrons and the same conductivity or Seebeck coefficient.", "The values without an axis are for grains of all orientations side by side. In so low a symmetry the axes are the conductivity's principal ones, which are found anew at each doping and temperature.", "While one sign of carrier conducts, the coefficient depends on how the relaxation time changes with energy, and not on its length. The second set of values has scattering in proportion to the density of states, which in doped crystals missed measurements by more, nearly always falling short, and sometimes had the wrong sign.", "Doping only moves the Fermi level in the static crystal's bands, which is crude at 10²¹ per cm³. Phonon drag and polarons are left out, and whether the crystal can be so doped or so heated isn't calculated.", "The remaining notes are on the crystal's structure and ground state.", "r²SCAN puts Cu's and Ag's filled d levels too high, so such a compound's gap is typically 0.6 to 1.1 eV too narrow, and can close."], "caution": "Some of these results are doubtful; see the notes after them.", "values": {"net_doping_per_cm3": [1e+18, 1e+19, 1e+20, 1e+21], "seebeck_coefficient_microvolt_per_K": {"300 K": [-273, -107, -29, null], "600 K": [-364, -179, -60, null], "900 K": [-423, -233, -96, null]}, "seebeck_coefficient_with_scattering_by_density_of_states_microvolt_per_K": {"300 K": [-222, -69, -7, null], "600 K": [-307, -127, -15, null], "900 K": [-359, -170, -27, null]}, "seebeck_coefficient_by_axis_microvolt_per_K": {"best conducting": {"300 K": [-272, -106, -30, null], "600 K": [-362, -180, -61, null], "900 K": [-424, -234, -98, null]}, "second": {"300 K": [-273, -107, -30, null], "600 K": [-365, -177, -61, null], "900 K": [-423, -234, -98, null]}, "third": {"300 K": [-273, -107, -27, null], "600 K": [-365, -180, -57, null], "900 K": [-421, -230, -94, null]}}, "conductivity_over_relaxation_time_1e18_per_ohm_m_s": {"300 K": [0.15, 1.4, 10, null], "600 K": [0.14, 1.3, 10, null], "900 K": [0.13, 1.2, 9.7, null]}, "conductivity_over_relaxation_time_by_axis_1e18_per_ohm_m_s": {"best conducting": {"300 K": [0.15, 1.4, 11, null], "600 K": [0.14, 1.3, 10, null], "900 K": [0.13, 1.2, 10, null]}, "second": {"300 K": [0.15, 1.4, 11, null], "600 K": [0.14, 1.3, 10, null], "900 K": [0.13, 1.2, 9.8, null]}, "third": {"300 K": [0.15, 1.4, 9.9, null], "600 K": [0.14, 1.3, 9.6, null], "900 K": [0.13, 1.2, 9.2, null]}}, "fermi_level_above_the_conduction_band_bottom_eV": {"300 K": [-0.01, 0.09, 0.36, null], "600 K": [-0.09, 0.06, 0.35, null], "900 K": [-0.19, 0.01, 0.32, null]}, "conductivity_mass_in_electron_masses": {"300 K": [0.19, 0.2, 0.27, null], "600 K": [0.2, 0.21, 0.28, null], "900 K": [0.22, 0.23, 0.29, null]}, "seebeck_mass_in_electron_masses": {"300 K": [0.18, 0.18, 0.21, null], "600 K": [0.18, 0.19, 0.22, null], "900 K": [0.19, 0.2, 0.25, null]}, "highest_power_factor_over_relaxation_time_1e10_W_per_m_K2_s": {"300 K": 1.7, "600 K": 4.5, "900 K": 14}, "doping_at_that_power_factor_per_cm3": {"300 K": 6e+18, "600 K": 2e+20, "900 K": 2e+20}, "seebeck_coefficient_at_that_power_factor_microvolt_per_K": {"300 K": -137, "600 K": -52, "900 K": -86}, "with_a_coefficient_of_at_least_100_microvolt_per_K": {"highest_power_factor_over_relaxation_time_1e10_W_per_m_K2_s": {"600 K": 4.5, "900 K": 8.8}, "doping_at_that_power_factor_per_cm3": {"600 K": 2e+19, "900 K": 9e+19}, "seebeck_coefficient_at_that_power_factor_microvolt_per_K": {"600 K": -135, "900 K": -100}}, "gap_of_these_bands_eV": 2.01}, "structure": {"cell": {"a": 12.59, "b": 5.707, "c": 5.71, "beta": 116.33}, "sites": [["Cu", "4c", 0.1308, 0, 0.8678], ["Al", "4c", 0.1294, 0.5241, 0.3908], ["Te", "2a", 0, 0.2559, 0], ["Se", "2b", 0, 0.7636, 0.5], ["Se", "4c", 0.25, 0.2647, 0.746]], "relaxed_in": "r²SCAN", "starting_structure": "a calculated one from the Open Quantum Materials Database"}, "ground_state": {"method": "r²SCAN", "program": "dft", "energy_above_hull_meV_per_atom": 16, "magnetic_order": "none"}, "notes_on_the_results": {"notes": ["The bands are r²SCAN's, corrected by a fit to HSE06's own levels at 40 k-points. Near the edges the fit misses a point that is left out of it by about 3 meV, on average.", "The bands have a gap of 2.01 eV, against a gap of 1.34 eV in r²SCAN with spin–orbit coupling.", "Within 0.3 eV of their bottom, the conduction bands have minima at Γ (one valley).", "A null Seebeck coefficient at one doping is where the Fermi level would lie over 0.5 eV beyond the gap, which wasn't calculated.", "The highest power factor is sought among the dopings of 10¹⁷ to 10²¹ per cm³ that give the coefficient the carriers' own sign, and leave the Fermi level within 0.5 eV of the gap. At 600 and 900 K it is still rising at one of those limits. At 600 and 900 K its coefficient is under 100 μV/K in size, so the carriers' own conduction of heat would leave a poor thermoelectric."], "on_the_method": {"known_error": "In our only tests with gaps over 1 eV in r²SCAN, on three oxides and TiCoSb, whose gaps reach 2.2 eV, it fell short of all 14 measured coefficients, typically by a third."}}, "run_times": {"this_property": ["r²SCAN+SOC single point with band energies, 7 runs (8 atoms, 48 k-points): from 11 s (bands at 11 k-points) to 48 s (bands at 76 k-points) on 16 vCPUs (AMD EPYC), summing to 3.4 min.", "r²SCAN+SOC single point with band energies (8 atoms, 48 k-points, bands at 5 k-points): 37 s on 4 vCPUs (AMD EPYC).", "Gaussian-process model of a hybrid's correction to the bands, 3 runs: 2 s each on 4 vCPUs (Intel Xeon), summing to 6 s.", "HSE06+SOC single point with band energies, 2 runs (8 atoms, 3×3×3 k-mesh, light settings): 2.5 min (bands at 12 k-points) and 3.7 min (bands at 18 k-points) on 16 vCPUs (AMD EPYC).", "BoltzTraP2, band interpolation and Boltzmann transport (8 atoms, 14 bands, 294 irreducible k-points): 21 s on 4 vCPUs (Intel Xeon).", "BoltzTraP2, band interpolation and search for valleys (8 atoms, 14 bands, 294 irreducible k-points): 17 s on 4 vCPUs (Intel Xeon).", "Together these used 2.7 vCPU-hours."]}}